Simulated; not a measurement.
{"title": "The binding of Ir–O pairs in Cu", "host": {"structure": "face-centred cubic", "space_group": "Fm-3m (225)", "sites_in_the_supercell": 108, "its_shortest_side_Å": 10.7}, "method": "Plane-wave PAW DFT in VASP 6.6.1, at 0 K and with no zero-point energy, in one periodic supercell of the ideal crystal. The learned potential PET-MAD proposed starts, and r²SCAN relaxed them. PBEsol and RPBE are single points on those structures, scaled to each one's own volume, and might themselves prefer others. All three share r²SCAN's corrections for a denser k-mesh and for elastic images. Relaxations were at a fixed lattice, at 420 eV on a 2×2×2 shifted mesh. The pairs' began shaken, and any symmetry that they nearly ended with was then made exact. The guests' values are from final single points at 500 eV, on a 4×4×4 shifted mesh, with Gaussian smearing of 0.2 eV extrapolated to none. The denser mesh is 6×6×6 shifted, with r²SCAN's density held, so VASP warns of its stress and forces, which aren't used. The potential relaxed 33 placings of the pair, and r²SCAN 3 of those: the nearest few, and the potential's lowest. So a lower form, or a bound one further apart, can have been missed. Sites are compared without the correction for images, with a replaced atom going to the bulk. Alone, Ir was relaxed with spin. No lone moment over 0.15 μB lasted, and the pairs ran without spin. A run with spin began with a few cycles of PBEsol+U, which aren't meant to converge, so that its moments started full. No value has a U.", "definitions": "A binding energy is the total energy of the two lone guests' cells, less that of the pair's cell and the perfect one, so it's positive where they attract. It's corrected for each cell's elastic energy with its periodic images, by point dipoles in an anisotropic continuum, from r²SCAN's stresses and stiffness in all three methods. Each guest is on the site that r²SCAN found lowest for it alone, of those listed as tried, and may shift in a pair. Only the lowest place of each sort is given, and another, such as a second kind of void, can lie within 0.03 eV. The host lacks only the atoms that the guests replace. No further vacancy, antisite or third guest takes part, and nothing precipitates, though any of those may lie far lower. Spins are collinear, with no spin–orbit coupling. A relaxation volume is that by which the free crystal would swell, and a moment is that in the atom's own sphere. A guest's neighbours are the host's atoms up to 0.35 Å beyond its nearest. A lone guest's offset of under 0.1 Å from its site may only be left from a shaken start.", "lab_check": "Pairs of a substitutional and an interstitial guest missed our mark against measurements. For O with Ti, V and Ta in Nb, r²SCAN binds too weakly by 0.19, 0.14 and 0.24 eV (27, 25 and 80%), so its mean error is 37% of their mean binding, where the mark was 30%. The signs and the order are right. Those measurements (Lauf and Altstetter, Acta Metall. 27, 1979) rest on a model of trapping in alloys of a few per cent. No other host, and no interstitial but O, was checked.", "known_errors": "The cell's size is probably the largest error. Going from 108 to 256 atoms moved r²SCAN's binding energy of the closest pair by 0.004 eV (2%) for Al–Al in Cu and 0.005 (10%) for Cu–Cu in Al, but by 0.08 (48%) for Ti–O in Al, whose greatest fell by 0.06 (60%). So one of under about 0.1 eV may be the cell's, even where the methods agree. Relaxing at the coarser settings can leave 0.02 eV, which is 20% of a weak binding of 0.1 eV. In five cases, denser meshes moved r²SCAN's by up to 0.024 eV (at most 14% of a case's largest), and the other two methods', with the shared correction, by up to 0.04 (at most 42%). In two, a higher cutoff with harder datasets moved them by up to 0.008 eV (5%). Those tests moved a lone guest's relaxation volume by up to 1.3 Å³ (20%). A harder search with the same potential, from another seed, found no lower pair in 6 of 6 cases. All these tests were in Al or Cu, but for one of the self-consistent mesh in Mo. Halving the smearing moves a binding energy by 0.005 eV on average (5% of a weak one), and by up to 0.025. No second code has repeated these values.", "host's_volume_per_atom_Å³": {"r²SCAN": 11.39, "PBEsol": 11.31, "RPBE": 12.41}, "lone_guests_in_r²SCAN": {"Ir": {"site": "in place of Cu", "neighbours_Å": "12 Cu at 2.56", "off_its_site_Å": 0.0, "Bader_charge": -0.69, "moment_μB": 0.0, "relaxation_volume_Å³": 4.3, "principal_elastic_dipoles_eV": [4.3, 4.3, 4.3]}, "O": {"site": "between the sites", "other_sites_tried_eV_above_it": {"off-centre in a vacancy of Cu": 0.25}, "neighbours_Å": "6 Cu at 1.97", "Bader_charge": -1.14, "relaxation_volume_Å³": 11.6, "principal_elastic_dipoles_eV": [11.8, 11.8, 11.8]}}, "pairs": [{"distance_Å": 2.08, "binding_energy_eV": {"r²SCAN": -0.499, "PBEsol": -0.46, "RPBE": -0.438}, "of_which_the_corrections_eV": {"for_images": 0.022, "to_the_densest_mesh": -0.016}, "r²SCAN": {"shared_neighbours": 4, "change_in_relaxation_volume_Å³": 0.0, "host's_largest_move_Å": 0.3, "Ir": {"neighbours_Å": "4 Cu at 2.51, 4 Cu at 2.59, 4 Cu at 2.74", "off_its_site_Å": 0.13, "Bader_charge": -0.42}, "O": {"neighbours_Å": "1 Cu at 1.92, 4 Cu at 1.99", "Bader_charge": -1.09}}}, {"distance_Å": 3.16, "binding_energy_eV": {"r²SCAN": -0.115, "PBEsol": -0.112, "RPBE": -0.116}, "of_which_the_corrections_eV": {"for_images": 0.016, "to_the_densest_mesh": -0.017}, "r²SCAN": {"shared_neighbours": 3, "host's_largest_move_Å": 0.19, "Ir": {"neighbours_Å": "3 Cu at 2.54, 6 Cu at 2.58, 3 Cu at 2.61", "off_its_site_Å": 0.04, "Bader_charge": -0.68}, "O": {"neighbours_Å": "3 Cu at 1.96, 3 Cu at 1.98", "Bader_charge": -1.13}}}, {"distance_Å": 4.07, "binding_energy_eV": {"r²SCAN": -0.004, "PBEsol": -0.01, "RPBE": 0.002}, "of_which_the_corrections_eV": {"for_images": 0.018, "to_the_densest_mesh": -0.018}, "r²SCAN": {"shared_neighbours": 1, "change_in_relaxation_volume_Å³": -0.2, "host's_largest_move_Å": 0.21, "Ir": {"neighbours_Å": "1 Cu at 2.51, 1 Cu at 2.54, 2 Cu at 2.55, 4 Cu at 2.56, 2 Cu at 2.58, 2 Cu at 2.59", "off_its_site_Å": 0.05, "Bader_charge": -0.68}, "O": {"neighbours_Å": "1 Cu at 1.95, 1 Cu at 1.96, 3 Cu at 1.97, 1 Cu at 1.98", "Bader_charge": -1.14}}}], "greatest_binding_energy_of_these_eV": {"r²SCAN": -0.004, "PBEsol": -0.01, "RPBE": 0.002}, "the_methods'_agreement": {"the_closest_form": "repels in r²SCAN, PBEsol and RPBE", "each_method's_lowest_form": "is within 0.02 eV of no binding in r²SCAN, PBEsol and RPBE", "methods_that_prefer_another_form_than_r²SCAN's_by_over_0.02_eV": "none"}, "atoms_near_r²SCAN's_lowest_pair_Å": "Ir 0.00 0.00 0.00; O -3.65 0.00 -1.79; Cu -5.61 0.00 -1.82; Cu -3.62 0.00 0.17; Cu -3.62 1.97 -1.82; Cu -3.62 -1.97 -1.82; Cu -1.68 0.00 -1.87; Cu -3.60 0.00 -3.77; Cu 1.78 0.00 1.81; Cu 1.77 1.83 -0.01; Cu 1.77 -1.83 -0.01; Cu -0.02 1.82 1.80; Cu -0.02 -1.82 1.80; Cu 1.78 0.00 -1.84; Cu -1.81 0.00 1.81; Cu -1.82 1.83 0.00; Cu -1.82 -1.83 0.00; Cu -0.01 1.83 -1.83; Cu -0.01 -1.83 -1.83; Cu -5.42 1.81 0.00; Cu -5.42 -1.81 0.00; Cu -5.42 1.81 -3.62; Cu -5.42 -1.81 -3.62; Cu -1.81 1.82 -3.63; Cu -1.81 -1.82 -3.63", "run_times": ["a reference's energy against its size, by r²SCAN in VASP (1 atoms): 138 s on 32 vCPUs (AMD EPYC).", "a reference's energy against its size, by PBEsol in VASP (1 atoms): 50 s on 32 vCPUs (AMD EPYC).", "a reference's energy against its size, by RPBE in VASP (1 atoms): 55 s on 32 vCPUs (AMD EPYC).", "a relaxation by r²SCAN at the quick settings, in VASP, 9 runs (108 to 109 atoms): 539 to 3,304 s each on 32 vCPUs (AMD EPYC, Intel Xeon).", "the strained host, for its stiffness, by r²SCAN in VASP, 6 runs (1 atoms): 391 to 592 s each on 32 vCPUs (AMD EPYC).", "tests of the perfect cell for a distortion and a moment, by r²SCAN in VASP (108 atoms): 4,659 s on 32 vCPUs (AMD EPYC).", "a single point by r²SCAN at the final settings, and on a denser mesh with its density held, in VASP, 7 runs (108 to 109 atoms): 1,331 to 8,074 s each on 32 vCPUs (AMD EPYC, Intel Xeon).", "a search with the learned potential PET-MAD, 6 runs: 43 to 223 s each on 8 vCPUs (AMD EPYC, Intel Xeon).", "a single point by PBEsol at the final settings, in VASP, 6 runs (108 to 109 atoms): 366 to 1,605 s each on 32 vCPUs (AMD EPYC, Intel Xeon).", "a single point by RPBE at the final settings, in VASP, 6 runs (108 to 109 atoms): 449 to 2,127 s each on 32 vCPUs (AMD EPYC, Intel Xeon)."]}